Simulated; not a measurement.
{"formula": "Pa3N4Se", "space_group": "P4/mmm", "property": "Bader charges", "method": {"name": "r²SCAN, with Bader's analysis of the density", "program": "our DFT code", "known_error": "In our tests on over 100 crystals, our DFT code's and VASP's mean charges of an element differed by 0.01 e in the median, and by about 0.3 e at most, in perchlorates, where our DFT code's match a calculation with all the electrons."}, "notes": ["Sites are numbered by element in the order of the structure's list, and are given only where an element's atoms differ by 0.05 e or more.", "A Bader charge is not an oxidation state: in a salt it's usually smaller, and in an alloy it also counts how the atoms share the space.", "Our own script averages the atoms' charges, and gives any maximum of the density on a bond between two like atoms of a non-metal or metalloid to those atoms.", "Electrons between the atoms, as in an electride, count as an atom's unless the density has a maximum there.", "The values leave out spin–orbit coupling.", "The remaining notes are on the crystal's structure and ground state.", "Few compounds of Pa have been made, so a missing competing phase is likelier than usual.", "DFT can miss strong correlation in the 5f bands of protactinium, so the real states at the Fermi level may be quite different.", "r²SCAN can give a metal moments that are too large, or that the real one lacks, and can choose the wrong order."], "caution": "The crystal's structure or ground state is in some doubt; see the notes after the results.", "structure": {"cell": {"a": 3.867, "c": 8.751}, "sites": [["Pa", "1a", 0, 0, 0], ["Pa", "2h", 0.5, 0.5, 0.2845], ["N", "4i", 0, 0.5, 0.1595], ["Se", "1b", 0, 0, 0.5]], "relaxed_in": "r²SCAN", "starting_structure": "a calculated one from the Alexandria database"}, "values": {"mean_charges_e": {"Pa": 2.45, "N": -1.54, "Se": -1.2}, "charges_of_unlike_sites_e": {"Pa1": 2.66, "Pa2": 2.34}, "mean_basin_volumes_Å3": {"Pa": 17.6, "N": 12.2, "Se": 29.0}}, "ground_state": {"method": "r²SCAN", "program": "our DFT code", "energy_above_hull_meV_per_atom": 0, "magnetic_order": "ferromagnetic"}, "notes_on_the_results": {"notes": ["The remaining notes are on the crystal's structure and ground state.", "The ground state's bands, in r²SCAN, touch or overlap only slightly, and that functional can close a real gap."]}, "run_times": {"this_property": ["Our DFT code, r²SCAN single point with Bader charges (8 atoms, 800 k-points, spin-polarised): 38 s on 4 vCPUs (AMD EPYC)."]}}